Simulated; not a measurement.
{"formula": "SrMgGe", "space_group": "Pnma", "property": "point defect", "of": {"defect": "Sr vacancy"}, "method": {"name": "r²SCAN supercell at one k-point, searched from several starting structures in PBEsol, corrected for its size, and set against HSE06's band edges", "program": "VASP 6.6.1, with our DFT code for the band edges and the permittivity, and pydefect 0.10.1 for the correction", "known_error": "This sort of defect wasn't checked systematically, but donors' levels deeper than 0.1 eV were 0.4 eV from measured ones on average, and anion vacancies' 0.6 eV; formation energies were 0.5 eV off for Schottky and Frenkel pairs, nearly all in halides, and a like calculation of neutral oxygen vacancies was 0.8 eV off."}, "notes": ["Charges from +2 to −2 were calculated, in a supercell of 48 atoms whose images lie 11.6 Å apart. There, at one mean-value k-point, away from Γ, VASP relaxed 19 defect structures with PBEsol, and then, with r²SCAN, the best at each charge that the defect held. A relaxation stops, often at its first step in the second functional, once it is predicted to gain under 4 meV more in the first or 8 meV in the second, and that gain is counted. One that runs out of steps may have up to 50 meV left. The size correction (after Kumagai and Oba) uses a static permittivity of 23 to 31 by axis, from our DFT code's perturbation theory with r²SCAN. That functional gives this crystal a direct gap of only 0.32 eV, so the permittivity is a rough one, from a coarse k-mesh that avoids the points of high symmetry.", "Aligned by the mean electrostatic potential, HSE06's valence-band top lies 0.12 eV below r²SCAN's, and its conduction-band bottom 0.02 eV below r²SCAN's, whose gap is 0.30 eV with the supercell's settings. Unless it is said below, a deep level stays put while those edges move, so its depth changes by that edge's shift.", "At a charge of 0 or above, the vacancy's holes can bond the anions around it in many ways. So further starting structures brought those anions together, or moved one towards the empty site. The most promising new structures, if any, were also relaxed in r²SCAN, and count where it finds them clearly lower. A still lower one isn't ruled out.", "The remaining notes are on the crystal's structure and ground state.", "A real form can lie above another if it is made at high pressure or temperature. DFT can also misrank two forms, as r²SCAN puts rutile above anatase, and hcp Co above bcc."], "caution": "Some of these results are doubtful; see the notes after them.", "structure": {"cell": {"a": 7.842, "b": 4.605, "c": 8.567}, "sites": [["Sr", "4c", 0.0151, 0.25, 0.1834], ["Mg", "4c", 0.1413, 0.25, 0.5629], ["Ge", "4c", 0.2803, 0.25, 0.8914]], "relaxed_in": "r²SCAN", "starting_structure": "a calculated one from the Materials Project"}, "values": {"host_band_gap_eV": 0.39, "stable_charges": [0, -1, -2], "transition_levels": [{"charges": "0/-1", "above_valence_band_eV": 0.01, "below_conduction_band_eV": 0.38, "kind": "shallow acceptor"}, {"charges": "-1/-2", "above_valence_band_eV": 0.03, "below_conduction_band_eV": 0.36, "kind": "shallow acceptor"}], "formation_energy_with_fermi_level_at_valence_band_top_eV": {"0": 1.5, "-1": 1.51, "-2": 1.54}, "formation_energy_with_fermi_level_in_mid_gap_eV": 1.15, "growth_for_these_energies": {"favours_the_defect": "most", "chemical_potentials_from_elements_at_0_K_eV": {"Sr": -1.14}, "in_equilibrium_with": ["solid SrMg₂Ge₂ (structure by analogy)"]}, "opposite_growth": {"chemical_potentials_from_elements_at_0_K_eV": {"Sr": -0.15}, "in_equilibrium_with": ["solid Sr₂Ge from the Materials Project", "solid SrMg₂ from the Materials Project"], "adds_to_formation_energy_eV": 0.99}}, "ground_state": {"method": "r²SCAN", "program": "our DFT code", "energy_above_hull_meV_per_atom": 11, "magnetic_order": "none"}, "notes_on_the_results": {"notes": ["The level (0/−1) is shallow: no deeper state of its hole was found by a search that began in PBEsol, and a hydrogen-like model with a calculated band mass of 0.42 free-electron masses binds it by under 0.01 eV. The level (−1/−2) is shallow: no deeper state of its hole was found by a search that began in PBEsol, and a hydrogen-like model with a calculated band mass of 0.42 free-electron masses binds it by roughly 0.032 eV.", "At a charge of −2, its 5 nearest Ge (at first 3.25 to 3.33 Å away) move about 0.1 Å outwards, its 6 nearest Mg (at first 3.40 to 3.69 Å away) move about 0.15 Å inwards, and its 2 nearest Sr (at first 3.90 Å away) move about 0.2 Å inwards.", "With the Fermi level at the valence-band top, the formation energy is 3.75 eV at a charge of +2 and 3.73 eV at +1. By these runs those charges are never stable, and in a larger cell the defect may not keep them.", "The remaining notes are on the crystal's structure and ground state.", "The crystal lies 11 meV per atom above another structure of this formula, one built by analogy with a form of BaMgGe, in space group P4/nmm.", "In r²SCAN, a gap as narrow as this crystal's is often half the real one, or less."]}, "run_times": {"this_property": ["Our DFT code, r²SCAN single point (12 atoms, 45 k-points): 9 s on 4 vCPUs (AMD EPYC).", "Our DFT code, HSE06 single point with band energies (12 atoms, 54 k-points, bands at 4 k-points): 85 s on 16 vCPUs (AMD EPYC).", "Our DFT code, r²SCAN single point with band energies (12 atoms, 72 k-points, bands at 4 k-points): 10 s on 4 vCPUs (AMD EPYC).", "Our DFT code, r²SCAN DFPT permittivity and Born charges with their ground state (12 atoms, 45 k-points): 1.7 min on 16 vCPUs (AMD EPYC).", "Our DFT code, r²SCAN DFPT Γ-point phonons with their ground state (12 atoms, 45 k-points): 11 min on 16 vCPUs (AMD EPYC).", "pydefect, finite-size charge corrections, 16 runs: 2 to 4 s each on 4 vCPUs (Intel Xeon), summing to 43 s.", "Its runs, timed or not, include those on the perfect crystal, and any on an element, but not those behind its hull of competing phases."]}}